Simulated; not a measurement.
{"formula": "ScNiSi2", "space_group": "Cmcm", "property": "relaxed structure and formation energy", "method": {"name": "r²SCAN", "program": "dft", "known_error": "On alloys and other crystals with few anions or none in our tests, it missed measured formation enthalpies by 0.05 eV per atom and volumes by 1.5% on average. Its competing phases and elements may have used any of our builds. Put on one zero, their energies agreed within 0.13 meV per atom in nine of ten, but about one magnetic run in fifty ended in another state."}, "notes": ["A learned potential took the relaxation's first steps, and DFT finished it. No distortion of lower symmetry was looked for, except any that an order of spins or orbitals brings, so the crystal may be unstable against one.", "The hull is built from a list of measured and predicted phases of these elements, in the same method. Most of those were relaxed by a learned potential and then loosely by DFT, which in a few left the potential's cell as it was.", "In our tests the cohesive energies of 22 transition metals missed by 0.4 eV per atom on average, and a compound carries its elements' errors in proportion.", "The states at the Fermi level are averaged over about 0.1 eV.", "A label such as Si1 counts that element's sites, in the structure's order.", "The formation energy is relative to hcp Sc (ferromagnetic in r²SCAN, unlike the real metal; the moments lower that metal by about 40 meV per Sc atom), ferromagnetic fcc Ni and diamond Si.", "Our list of phases has no other structure of this formula, so none was compared."], "structure": {"cell": {"a": 3.738, "b": 16.669, "c": 3.779}, "sites": [["Sc", "4c", 0, 0.102, 0.25], ["Ni", "4c", 0, 0.3283, 0.25], ["Si", "4c", 0, 0.4598, 0.25], ["Si", "4c", 0, 0.7492, 0.25]], "relaxed_in": "r²SCAN", "before_relaxation": {"source": "a calculated one from the Alexandria database", "space_group": "Cmcm", "cell": {"a": 3.753, "b": 16.828, "c": 3.793}, "sites": [["Sc", "4c", 0, 0.101, 0.25], ["Ni", "4c", 0, 0.3289, 0.25], ["Si", "4c", 0, 0.4601, 0.25], ["Si", "4c", 0, 0.7495, 0.25]]}}, "values": {"formation_energy_eV_per_atom": -0.771, "energy_above_hull_meV_per_atom": 0, "cohesive_energy_eV_per_atom": 5.28, "band_gap_eV": 0.0, "states_at_fermi_level_per_eV_per_atom": 0.36, "unenhanced_sommerfeld_coefficient_mJ_per_K2_per_mol_of_atoms": 0.85, "density_g_per_cm3": 4.51, "volume_Å3_per_atom": 14.72, "magnetic_order": "none", "dimensions_of_bonding": 3, "is_polar": false, "nearest_neighbours_Å": {"Ni–Si": 2.19, "Sc–Si": 2.85}, "neighbours": {"Sc": "10 Si at 2.85 to 3.12 Å and 4 Ni at 2.90 Å", "Ni": "5 Si (1 at 2.19 and 4 at 2.29 Å) and 4 Sc at 2.90 Å", "Si1": "1 Ni at 2.19 Å, 2 Si at 2.32 Å and 6 Sc (4 at 2.85 and 2 at 3.02 Å)", "Si2": "4 Ni at 2.29 Å, 4 Si at 2.66 Å and 4 Sc (2 at 3.09 and 2 at 3.12 Å) [distorted cuboctahedron]"}, "shortest_distances_of_other_pairs_Å": {"Ni–Ni": 3.73, "Sc–Sc": 3.74}, "lowest_mixture_of_other_formulas": [{"formula": "Sc2Ni3Si5", "space_group": "Ibam", "share_of_atoms": 0.417, "formation_energy_eV_per_atom": -0.729, "structure_is_by_analogy": true}, {"formula": "Sc3Ni2Si4", "space_group": "Pnma", "share_of_atoms": 0.375, "formation_energy_eV_per_atom": -0.863, "structure_is_from": "the Materials Project"}, {"formula": "ScNiSi3", "space_group": "Cmmm", "share_of_atoms": 0.208, "formation_energy_eV_per_atom": -0.639, "structure_is_from": "the Materials Project"}], "energy_above_that_mixture_meV_per_atom": -11}, "notes_on_the_results": {"notes": ["The relaxed crystal is itself among the listed phases, one built by analogy with a form of LuNiSi₂.", "No lower state came from starting with parallel or opposed spins."]}, "run_times": {"relaxation_and_ground_state": ["The learned potential PET-OMat, first guess at the structure, which DFT may not use (8 atoms): 12 s on 4 vCPUs (Intel Xeon).", "r²SCAN single point, 9 runs (8 atoms): from 9 s (320 k-points, light settings) to 20 s (320 k-points, spin-polarised, light settings) on 4 vCPUs (AMD EPYC), summing to 2.1 min.", "r²SCAN single point, 4 runs (16 atoms, spin-polarised, light settings): from 12 s (168 k-points) to 19 s (192 k-points) on 16 vCPUs (AMD EPYC), summing to 58 s.", "r²SCAN relaxation, 2 runs (8 atoms): 10 s (360 k-points, 6 steps) and 12 s (720 k-points, 5 steps) on 16 vCPUs (AMD EPYC).", "r²SCAN single point with band energies (8 atoms, 432 k-points, bands at 334 k-points): 8 s on 16 vCPUs (AMD EPYC).", "Together these used 33 vCPU-minutes."]}}